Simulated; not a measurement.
{"material": "Pt(001) on TiO₂(101) (rutile structure)", "family": "metal films on oxides and halides", "design": {"metal": "Pt(001)", "substrate": "TiO2(101)"}, "interface": "Pt(001) on TiO₂(101) (rutile structure)", "metal_structure": "fcc", "model": "A clean film on a clean face, at 0 K. It is strained to a common cell with at least six of its atoms to a layer, and never to a smaller one or a multiple of that, even where the two lattices match, so it usually meets the face at many different sites. The work of adhesion is the work to part them, or twice the metal's surface energy if that is less. The contact angle follows from it by the Young–Dupré equation.", "method": "r²SCAN+rVV10 with PAW at 450 eV, in the DFT code. The learned potential PET-MAD searched for the face's reconstruction and the film's placing, and DFT relaxed the lowest that it found, with the ceramic's lower half held and the film's outer layers rigid. There is no dipole correction. Each material's crystal and surface energy, and an insulator's band edges, were calculated once beforehand, and aren't among this design's timed runs.", "check_against_measurements": {"summary": "The work of adhesion was compared with published wetting, mostly read at second hand (Harding 1970, Ogino 1973, Li 1992, Gladkikh 2015, and others). Nearly all is of liquid drops, whose works were divided by 0.78, the median ratio of the liquids' measured tensions to the calculated surface energies. On 46 pairs, changes were 0.73 J/m² off, against 0.84 for predicting none, but changes of substrate alone were no better than predicting none, and Fe, Co and Ni on silica came out about 1 J/m² too low. So the least change is supported only for a change of metal. A single contact angle, fitted to all pairs, does better, at 0.60. Pairs that reacted in the laboratory were left out, though some are allowed here, such as Ti on MgO. The angle was not scored, and the height and the barrier are unchecked. Three pairs that were found later, on Y₂O₃ and BaTiO₃, were missed by 0.4 to 0.6 J/m², and leave those figures nearly as they are. Only 16 of the listed crystals were compared, so the rest are unchecked, as are films of Sb, Bi and compounds.", "properties": {"work of adhesion": {"bar": "missed, with an error in a change of 0.73 J/m² where at most 0.45 was allowed, and 73% of signs right where 80% were needed", "least_change_taken_as_resolved": "0.8 J/m²"}}, "failed": {"a work of adhesion's change between two substrates": "an error in a change of 0.68 J/m², against a bar of 0.45 and 0.60 for predicting no change"}}, "warnings": ["There is no Hubbard U, and no spin unless the metal is a magnet, so electrons that pass to the oxide's cations are poorly described."], "work_of_adhesion_J_per_m2": 1.42, "work_to_part_J_per_m2": 1.42, "work_to_part_before_sides_relax_J_per_m2": 2.4, "work_to_part_by_PET_MAD_J_per_m2": 0.87, "given_back_as_sides_relax_J_per_m2": {"film": 0.1, "ceramic": 0.88}, "contact_angle_degrees": 116, "metal_surface_energy_J_per_m2": 2.5, "ceramic_surface_energy_mean_of_both_faces_J_per_m2": 1.44, "first_layer_above_highest_ceramic_atom_angstrom": 1.64, "first_layer_to_nearest_ceramic_atom": {"Pt–O": {"least_angstrom": 2.03, "mean_angstrom": 2.31, "film_atoms": 10, "film_atoms_near_the_least": 7, "near_means_within_angstrom": 0.35}, "Pt–Ti": {"least_angstrom": 2.68, "mean_angstrom": 2.95, "film_atoms": 10, "film_atoms_near_the_least": 7, "near_means_within_angstrom": 0.35}}, "in_the_top_angstrom_of_a_cell_of_the_bare_face": "2 O and 2 Ti", "area_angstrom2": 75.0, "film_principal_strains": [-0.0093, -0.018], "angle_as_laid_between_film_shortest_in_plane_bond_and_face_shortest_repeat_degrees": 0.0, "k_mesh": [5, 2, 1], "electron_barrier_with_HSE06_edges_eV": 1.03, "ceramic_HSE06_gap_on_its_mesh_eV": 3.39, "barrier_range_over_the_middle_atoms_eV": 0.58, "barrier_definition": "The bulk's HSE06 conduction edge, lined up on the electrostatic potential at the slab's middle atoms, less the slab's r²SCAN+rVV10 Fermi level. The range is the span of those atoms' line-ups. That span is between single sites of a thin, relaxed slab, and isn't the mean's error. In 173 test designs the innermost atoms alone moved the mean by at most about 0.25 eV.", "bulk_HSE06_and_r2SCAN_edges_seconds_on_16_CPUs": 7, "structure_relaxed_by_PET_MAD": {"cell_angstrom": [[-5.452, 0.0, 0.0], [0.0, -13.75, 0.0], [0.0, 0.0, 27.762]], "elements": ["O", "O", "O", "O", "O", "O", "Ti", "Ti", "Ti", "Ti", "Ti", "Ti", "O", "O", "O", "O", "O", "O", "O", "O", "O", "O", "O", "O", "Ti", "Ti", "Ti", "Ti", "Ti", "Ti", "O", "O", "O", "O", "O", "O", "O", "O", "O", "O", "O", "O", "Ti", "Ti", "Ti", "Ti", "Ti", "Ti", "O", "O", "O", "O", "O", "O", "O", "O", "O", "O", "O", "O", "Ti", "Ti", "Ti", "Ti", "Ti", "Ti", "O", "O", "O", "O", "O", "O", "Pt", "Pt", "Pt", "Pt", "Pt", "Pt", "Pt", "Pt", "Pt", "Pt", "Pt", "Pt", "Pt", "Pt", "Pt", "Pt", "Pt", "Pt", "Pt", "Pt", "Pt", "Pt", "Pt", "Pt", "Pt", "Pt", "Pt", "Pt", "Pt", "Pt", "Pt", "Pt", "Pt", "Pt", "Pt", "Pt", "Pt", "Pt", "Pt", "Pt"], "positions_angstrom": [[-4.374, -5.907, 5.5], [-4.374, -1.323, 5.5], [-4.374, -10.49, 5.5], [-1.648, -5.552, 5.5], [-1.648, -0.968, 5.5], [-1.648, -10.135, 5.5], [-3.099, -9.409, 6.308], [-3.099, -4.825, 6.308], [-3.099, -0.242, 6.308], [-0.374, -6.633, 6.308], [-0.374, -2.05, 6.308], [-0.374, -11.216, 6.308], [-2.025, -7.781, 6.947], [-2.025, -3.198, 6.947], [-2.025, -12.364, 6.947], [-4.751, -8.261, 6.947], [-4.751, -3.677, 6.947], [-4.751, -12.844, 6.947], [-0.508, -5.957, 7.987], [-0.508, -1.374, 7.987], [-0.508, -10.54, 7.987], [-3.234, -5.501, 7.987], [-3.234, -0.918, 7.987], [-3.234, -10.084, 7.987], [-4.836, -9.01, 8.648], [-4.836, -4.426, 8.648], [-4.836, -13.593, 8.648], [-2.11, -7.032, 8.649], [-2.11, -2.449, 8.649], [-2.11, -11.615, 8.649], [-3.622, -7.772, 9.462], [-3.622, -3.189, 9.462], [-3.622, -12.355, 9.462], [-0.896, -8.27, 9.462], [-0.896, -3.686, 9.462], [-0.896, -12.853, 9.462], [-2.097, -6.002, 10.463], [-2.092, -1.427, 10.47], [-2.081, -10.577, 10.442], [-4.825, -5.446, 10.469], [-4.814, -0.886, 10.439], [-4.81, -10.039, 10.462], [-0.809, -9.161, 11.251], [-0.99, -4.689, 11.245], [-0.849, -0.142, 11.187], [-3.708, -6.743, 11.233], [-3.561, -2.287, 11.262], [-3.556, -11.33, 11.179], [-5.238, -7.73, 11.963], [-5.26, -3.127, 11.941], [-5.211, -12.381, 11.948], [-2.512, -8.311, 11.93], [-2.527, -3.734, 11.972], [-2.498, -12.854, 11.924], [-3.646, -6.011, 12.965], [-3.687, -1.37, 12.948], [-3.659, -10.655, 12.975], [-0.923, -5.472, 12.962], [-0.977, -0.812, 12.986], [-0.924, -10.054, 12.94], [-2.626, -9.124, 13.544], [-2.613, -4.629, 13.833], [-2.637, -13.623, 13.566], [-5.343, -6.855, 13.821], [-5.359, -2.327, 13.584], [-5.363, -11.556, 13.546], [-1.381, -7.834, 14.346], [-1.429, -3.158, 14.245], [-1.415, -12.302, 14.375], [-4.142, -8.324, 14.245], [-4.133, -3.67, 14.273], [-4.118, -12.844, 14.547], [-4.344, -19.681, 16.232], [-4.394, -16.906, 16.231], [-4.439, -14.223, 16.147], [-4.37, -11.372, 16.225], [-4.375, -22.426, 16.23], [-7.074, -19.602, 16.206], [-7.126, -16.89, 16.258], [-7.132, -14.196, 16.311], [-7.119, -11.376, 16.206], [-7.095, -22.429, 16.221], [-5.59, -21.039, 18.279], [-5.586, -18.3, 18.282], [-5.491, -15.538, 18.22], [-5.612, -12.793, 18.277], [-5.463, -10.038, 18.243], [-2.865, -21.023, 18.274], [-2.853, -18.291, 18.278], [-2.8, -15.56, 18.305], [-2.894, -12.789, 18.284], [-2.725, -10.03, 18.224], [-4.132, -19.668, 20.299], [-4.132, -16.918, 20.299], [-4.132, -14.168, 20.299], [-4.132, -11.418, 20.299], [-4.132, -22.418, 20.299], [-6.858, -19.668, 20.299], [-6.858, -16.918, 20.299], [-6.858, -14.168, 20.299], [-6.858, -11.418, 20.299], [-6.858, -22.418, 20.299], [-5.495, -21.043, 22.262], [-5.495, -18.293, 22.262], [-5.495, -15.543, 22.262], [-5.495, -12.793, 22.262], [-5.495, -10.043, 22.262], [-2.769, -21.043, 22.262], [-2.769, -18.293, 22.262], [-2.769, -15.543, 22.262], [-2.769, -12.793, 22.262], [-2.769, -10.043, 22.262]]}, "structure_relaxed_by_DFT": {"cell_angstrom": [[-5.452, 0.0, 0.0], [0.0, -13.75, 0.0], [0.0, 0.0, 27.762]], "elements": ["O", "O", "O", "O", "O", "O", "Ti", "Ti", "Ti", "Ti", "Ti", "Ti", "O", "O", "O", "O", "O", "O", "O", "O", "O", "O", "O", "O", "Ti", "Ti", "Ti", "Ti", "Ti", "Ti", "O", "O", "O", "O", "O", "O", "O", "O", "O", "O", "O", "O", "Ti", "Ti", "Ti", "Ti", "Ti", "Ti", "O", "O", "O", "O", "O", "O", "O", "O", "O", "O", "O", "O", "Ti", "Ti", "Ti", "Ti", "Ti", "Ti", "O", "O", "O", "O", "O", "O", "Pt", "Pt", "Pt", "Pt", "Pt", "Pt", "Pt", "Pt", "Pt", "Pt", "Pt", "Pt", "Pt", "Pt", "Pt", "Pt", "Pt", "Pt", "Pt", "Pt", "Pt", "Pt", "Pt", "Pt", "Pt", "Pt", "Pt", "Pt", "Pt", "Pt", "Pt", "Pt", "Pt", "Pt", "Pt", "Pt", "Pt", "Pt", "Pt", "Pt"], "positions_angstrom": [[-4.374, -5.907, 5.5], [-4.374, -1.323, 5.5], [-4.374, -10.49, 5.5], [-1.648, -5.552, 5.5], [-1.648, -0.968, 5.5], [-1.648, -10.135, 5.5], [-3.099, -9.409, 6.308], [-3.099, -4.825, 6.308], [-3.099, -0.242, 6.308], [-0.374, -6.633, 6.308], [-0.374, -2.05, 6.308], [-0.374, -11.216, 6.308], [-2.025, -7.781, 6.947], [-2.025, -3.198, 6.947], [-2.025, -12.364, 6.947], [-4.751, -8.261, 6.947], [-4.751, -3.677, 6.947], [-4.751, -12.844, 6.947], [-0.508, -5.957, 7.987], [-0.508, -1.374, 7.987], [-0.508, -10.54, 7.987], [-3.234, -5.501, 7.987], [-3.234, -0.918, 7.987], [-3.234, -10.084, 7.987], [-4.836, -9.01, 8.648], [-4.836, -4.426, 8.648], [-4.836, -13.593, 8.648], [-2.11, -7.032, 8.649], [-2.11, -2.449, 8.649], [-2.11, -11.615, 8.649], [-3.622, -7.772, 9.462], [-3.622, -3.189, 9.462], [-3.622, -12.355, 9.462], [-0.896, -8.27, 9.462], [-0.896, -3.686, 9.462], [-0.896, -12.853, 9.462], [-2.094, -6.0, 10.432], [-2.091, -1.428, 10.446], [-2.075, -10.583, 10.407], [-4.822, -5.437, 10.444], [-4.815, -0.883, 10.404], [-4.799, -10.039, 10.435], [-0.803, -9.151, 11.235], [-1.011, -4.665, 11.244], [-0.873, -0.156, 11.17], [-3.723, -6.736, 11.211], [-3.594, -2.306, 11.265], [-3.55, -11.344, 11.174], [-5.237, -7.727, 11.923], [-5.265, -3.111, 11.93], [-5.202, -12.384, 11.925], [-2.515, -8.309, 11.894], [-2.533, -3.735, 11.926], [-2.486, -12.852, 11.92], [-3.65, -6.007, 12.953], [-3.691, -1.335, 12.914], [-3.658, -10.654, 12.952], [-0.932, -5.489, 12.947], [-0.973, -0.81, 12.975], [-0.937, -10.068, 12.903], [-2.613, -9.106, 13.509], [-2.588, -4.691, 13.871], [-2.614, -13.634, 13.582], [-5.312, -6.819, 13.843], [-5.342, -2.301, 13.613], [-5.347, -11.548, 13.512], [-1.368, -7.866, 14.282], [-1.418, -3.189, 14.184], [-1.418, -12.271, 14.338], [-4.162, -8.342, 14.197], [-4.092, -3.626, 14.199], [-4.12, -12.816, 14.541], [-4.29, -19.69, 16.155], [-4.268, -16.975, 16.185], [-4.364, -14.298, 16.08], [-4.267, -11.358, 16.189], [-4.246, -22.414, 16.195], [-7.016, -19.584, 16.14], [-6.995, -16.884, 16.209], [-7.066, -14.209, 16.259], [-7.002, -11.364, 16.18], [-6.975, -22.416, 16.182], [-5.577, -21.036, 18.212], [-5.576, -18.3, 18.229], [-5.531, -15.555, 18.186], [-5.583, -12.81, 18.198], [-5.526, -10.046, 18.195], [-2.847, -21.026, 18.216], [-2.847, -18.297, 18.214], [-2.841, -15.559, 18.235], [-2.876, -12.794, 18.207], [-2.789, -10.03, 18.186], [-4.174, -19.669, 20.201], [-4.174, -16.919, 20.201], [-4.174, -14.169, 20.201], [-4.174, -11.419, 20.201], [-4.174, -22.419, 20.201], [-6.9, -19.669, 20.201], [-6.9, -16.919, 20.201], [-6.9, -14.169, 20.201], [-6.9, -11.419, 20.201], [-6.9, -22.419, 20.201], [-5.537, -21.044, 22.164], [-5.537, -18.294, 22.164], [-5.537, -15.544, 22.164], [-5.537, -12.794, 22.164], [-5.537, -10.044, 22.164], [-2.811, -21.044, 22.164], [-2.811, -18.294, 22.164], [-2.811, -15.544, 22.164], [-2.811, -12.794, 22.164], [-2.811, -10.044, 22.164]]}, "run_times": ["search of a film's placings with PET-MAD (112 atoms): 81 s on 16 vCPUs (AMD EPYC).", "r²SCAN+rVV10 relaxation of a slab, 5 runs (40 to 112 atoms): 38 to 830 s each on 16 vCPUs (AMD EPYC, Intel Xeon).", "r²SCAN+rVV10 levels of a slab (112 atoms): 71 s on 16 vCPUs (AMD EPYC)."]}